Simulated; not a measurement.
{"formula": "K2PdF5", "space_group": "P4/mmm", "property": "orbital make-up of the electronic states", "method": {"name": "r²SCAN, with Löwdin's projections of the states", "program": "our DFT code", "known_error": "In our tests on 61 crystals, our DFT code and VASP agreed within 0.05 eV on a centre and 1 point on a share nine times in ten, but another choice of orbitals often changes a share by 10 to 60% of itself, and typically moves a centre by 0.1 eV, or by 0.3 for an early metal's d and 0.7 for a metal's p."}, "notes": ["Our DFT code projects the states on free atoms' orbitals, made orthogonal by Löwdin's method, and our own script averages over energy, so counts and shares are approximate.", "A shell's centre is the mean energy of the middle 80% of its filled states, over all its element's atoms, and its marks are the means around their 10% and 90% points. Its count includes its share of the bonds, so a formally empty shell has one too.", "What a shell has below the lowest energy that is counted, as in the 2s bands of N, O and F, is left out, so its count can be short.", "Energies are from the valence-band top, and states are counted down to −12 eV, or −17 for K 3p. A shell may have gaps between its marks, so its centre is a mean and needn't be a level. Weight in a distant band can pull a mark far out, and the centre too.", "The shares of the highest filled and the lowest empty state are means over any states that are degenerate with them. Those within 0.3 eV can differ, since a flatter band nearby can outweigh that state.", "The rest of the states lies in shells that aren't named, such as most elements' outer s, or in no orbital, as between the atoms. Most metals' empty p shells aren't projected on, so their neighbours' counts and shares take in part of that weight.", "The remaining notes are on the crystal's structure and ground state.", "r²SCAN can choose the wrong magnetic order, or give one to a crystal that really has none."], "caution": "The crystal's structure or ground state is in some doubt; see the notes after the results.", "values": {"filled_shells": {"K 3p": {"electrons_per_atom": 6.0, "centre_eV": -12.66, "lower_mark_eV": -12.7, "upper_mark_eV": -12.6}, "Pd 4d": {"electrons_per_atom": 7.9, "centre_eV": -3.44, "lower_mark_eV": -6.4, "upper_mark_eV": -1.2}, "F 2p": {"electrons_per_atom": 5.6, "centre_eV": -4.28, "lower_mark_eV": -6.1, "upper_mark_eV": -2.5}}, "shares_within_0.3_eV_of_the_valence_band_top_percent": {"Pd 4d": 58, "F 2p": 36, "the rest": 6}, "shares_within_0.3_eV_of_the_conduction_band_bottom_percent": {"Pd 4d": 57, "F 2p": 39, "the rest": 4}, "shares_of_the_highest_filled_state_percent": {"Pd 4d": 56, "F 2p": 39, "the rest": 5}, "shares_of_the_lowest_empty_state_percent": {"Pd 4d": 56, "F 2p": 39, "the rest": 5}}, "structure": {"cell": {"a": 5.817, "c": 4.176}, "sites": [["K", "2e", 0, 0.5, 0.5], ["Pd", "1a", 0, 0, 0], ["F", "1b", 0, 0, 0.5], ["F", "4j", 0.2379, 0.2379, 0]], "relaxed_in": "r²SCAN", "starting_structure": "a calculated one from the Alexandria database"}, "ground_state": {"method": "r²SCAN", "program": "our DFT code", "energy_above_hull_meV_per_atom": 27, "magnetic_order": "antiferromagnetic"}, "notes_on_the_results": {"notes": ["The highest energy at which K 3p holds most of the states is −12.52 eV, and the next band begins 5.05 eV above that.", "The remaining notes are on the crystal's structure and ground state.", "Without a U, the gap in r²SCAN of a compound with moments on an open d shell can be several times too narrow."]}, "run_times": {"this_property": ["Our DFT code, r²SCAN single point with density of states (16 atoms, 80 k-points, 640-point k-mesh for the density of states, spin-polarised): 15 s on 16 vCPUs (AMD EPYC)."]}}